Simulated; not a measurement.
{"formula": "Nb2Cr4Ga3C3", "space_group": "C2/c", "property": "relaxed structure and formation energy", "method": {"name": "r²SCAN", "program": "dft", "known_error": "On magnetic metals in our tests, it missed measured formation enthalpies by 0.08 eV per atom and volumes by 2% on average. Its competing phases and elements may have used any of our builds. Put on one zero, their energies agreed within 0.13 meV per atom in nine of ten, but about one magnetic run in fifty ended in another state."}, "notes": ["A learned potential took the relaxation's first steps, and DFT finished it. No distortion of lower symmetry was looked for, except any that an order of spins or orbitals brings, so the crystal may be unstable against one.", "The hull is built from a list of measured and predicted phases of these elements, in the same method. Most of those were relaxed by a learned potential and then loosely by DFT, which in a few left the potential's cell as it was.", "In our tests the cohesive energies of 22 transition metals missed by 0.4 eV per atom on average, and a compound carries its elements' errors in proportion.", "The states at the Fermi level are averaged over about 0.1 eV.", "A label such as Cr1 counts that element's sites, in the structure's order.", "The formation energy is relative to bcc Nb, antiferromagnetic bcc Cr, α-Ga and graphite.", "Our list of phases has no other structure of this formula, so none was compared.", "r²SCAN puts the magnetic metals Cr, Fe and Co too low in energy beside many of their compounds, so one that has been made can seem unstable, most of all where that element is among its competing phases. In our tests, the formation energies of CoSb, Co₂P, Zr₂Co, HfCo₂, FeGe, FeSi and Cr₃Si lay about 0.1 to 0.2 eV per atom above measured ones, but those of Pt's alloys with Cr or Fe (CrPt₃, FePt, FePt₃ and Fe₃Pt) lay about as far below.", "r²SCAN can give a metal moments that are too large, or that the real one lacks, and can choose the wrong order."], "structure": {"cell": {"a": 8.958, "b": 5.176, "c": 12.957, "beta": 103.64}, "sites": [["Nb", "8f", 0.0474, 0.0827, 0.8955], ["Cr", "8f", 0.1099, 0.4147, 0.0799], ["Cr", "8f", 0.224, 0.417, 0.4201], ["Ga", "4e", 0, 0.4982, 0.25], ["Ga", "8f", 0.2082, 0.1237, 0.25], ["C", "4c", 0.25, 0.25, 0], ["C", "8f", 0.0841, 0.2521, 0.5001]], "relaxed_in": "r²SCAN", "before_relaxation": {"source": "a calculated one from the Open Quantum Materials Database", "space_group": "C2/c", "cell": {"a": 8.96, "b": 5.176, "c": 12.926, "beta": 103.59}, "sites": [["Nb", "8f", 0.0471, 0.0823, 0.895], ["Cr", "8f", 0.1095, 0.4145, 0.0779], ["Cr", "8f", 0.2249, 0.4173, 0.4221], ["Ga", "4e", 0, 0.4904, 0.25], ["Ga", "8f", 0.2124, 0.1277, 0.2499], ["C", "4c", 0.25, 0.25, 0], ["C", "8f", 0.0848, 0.2544, 0.5]]}}, "values": {"formation_energy_eV_per_atom": -0.276, "energy_above_hull_meV_per_atom": 14, "cohesive_energy_eV_per_atom": 5.12, "band_gap_eV": 0.0, "states_at_fermi_level_per_eV_per_atom": 0.62, "unenhanced_sommerfeld_coefficient_mJ_per_K2_per_mol_of_atoms": 1.45, "density_g_per_cm3": 7.27, "volume_Å3_per_atom": 12.16, "magnetic_order": "antiferromagnetic", "kind_of_order_is_decided_in_this_method": true, "net_moment_μB_per_formula_unit": 0.0, "dimensions_of_bonding": 3, "is_polar": false, "nearest_neighbours_Å": {"Cr–C": 1.99, "Nb–C": 2.17, "Cr–Ga": 2.64}, "neighbours": {"Nb": "3 C (1 at 2.17 and 2 at 2.18 Å), 3 Ga (1 at 2.81 and 2 at 2.84 Å), 8 Cr (2 at 2.89, 2 at 2.99 and 4 at 3.01 Å) and 1 Nb at 3.14 Å", "Cr1 and Cr2": "3 C at 1.99 to 2.00 Å, 3 Ga at 2.64 to 2.65 Å, 5 Cr at 2.65 to 3.00 Å and 4 Nb at 2.89 to 3.01 Å", "Ga1 and Ga2": "4 Cr at 2.64 to 2.65 Å, 4 Ga at 2.69 Å and 2 Nb at 2.81 to 2.84 Å", "C1 and C2": "4 Cr at 1.99 to 2.00 Å and 2 Nb at 2.17 to 2.18 Å [CCr₄Nb₂ octahedron, angles 83 to 97°]"}, "lowest_mixture_of_other_formulas": [{"formula": "Cr2GaC", "space_group": "P6_3/mmc", "share_of_atoms": 0.444, "formation_energy_eV_per_atom": -0.105, "structure_is_from": "the Materials Project"}, {"formula": "Nb6C5", "space_group": "C2/m", "share_of_atoms": 0.306, "formation_energy_eV_per_atom": -0.699, "structure_is_from": "the Materials Project"}, {"formula": "CrGa", "space_group": "P4/mmm", "share_of_atoms": 0.204, "formation_energy_eV_per_atom": -0.126, "structure_is_by_analogy": true}, {"formula": "CrGa4", "space_group": "Im-3m", "share_of_atoms": 0.046, "formation_energy_eV_per_atom": -0.105, "structure_is_from": "the Materials Project"}], "energy_above_that_mixture_meV_per_atom": 14}, "notes_on_the_results": {"notes": ["Through its 3 C, Nb shares edges with 1 Nb and 2 Cr, and corners with 1 Nb (Nb–C–Nb 180°) and 8 Cr. Through its 3 C, each Cr shares edges with 1 Nb and 2 Cr, and corners with 4 Nb and 5 Cr (Cr–C–Cr 96 to 180°). That count leaves out Ga."]}, "run_times": {"relaxation_and_ground_state": ["The learned potential PET-OMat, first guess at the structure, which DFT may not use (24 atoms): 7 s on 4 vCPUs (Intel Xeon).", "r²SCAN single point (24 atoms, 36 k-points, spin-polarised): 66 s on 4 vCPUs (Intel Xeon).", "r²SCAN single point, 64 runs: from 11 s (24 atoms, 120 k-points, light settings) to 4.6 min (24 atoms, 120 k-points, spin-polarised, light settings) on 16 vCPUs, summing to 79 min.", "r²SCAN relaxation, 7 runs (spin-polarised): from 59 s (24 atoms, 144 k-points, 6 steps) to 6.6 min (24 atoms, 120 k-points, 17 steps) on 16 vCPUs, summing to 14 min.", "r²SCAN single point, 2 runs (spin-polarised, light settings): 82 s (24 atoms, 120 k-points) and 12 min (48 atoms, 60 k-points) on 16 vCPUs.", "r²SCAN single point with band energies (24 atoms, 300 k-points, bands at 201 k-points, spin-polarised): 7.3 min on 16 vCPUs (Intel Xeon).", "Together these used 30 vCPU-hours."]}}